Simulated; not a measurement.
{"formula": "AgInO2", "space_group": "R-3m", "property": "relaxed structure and ground state", "method": {"name": "r²SCAN+rVV10", "program": "dft", "in_general": "The crystal is relaxed with density functional theory in a plane-wave PAW code, using r²SCAN+rVV10, with spin. That is r²SCAN, a meta-GGA functional, with the nonlocal rVV10 term for dispersion forces. DFT starts from a learned potential's guess (PET-MAD or PET-OMat) where that lies near the starting structure, and from the starting structure too where the guess goes far. A few collinear magnetic orders are tried wherever a moment survives, and the relaxation keeps the starting symmetry unless such an order lowers it. All this is at 0 K, for perfectly ordered crystals, without zero-point energy, spin–orbit coupling or a Hubbard U."}, "values": {"volume_Å3_per_atom": 14.57, "density_g_per_cm3": 7.26, "formation_energy_eV_per_atom": -1.274, "cohesive_energy_eV_per_atom": 4.15, "band_gap_eV": 0.72, "least_direct_gap_eV": 1.51, "magnetic_order": "none"}, "structure": {"cell": {"a": 3.267, "c": 18.92}, "sites": [["Ag", "3a", 0, 0, 0], ["In", "3b", 0, 0, 0.5], ["O", "6c", 0, 0, 0.1097]], "relaxed_in": "r²SCAN+rVV10", "starting_structure": "a measured one from the Crystallography Open Database", "before_relaxation": {"space_group": "R-3m", "cell": {"a": 3.277, "c": 18.878}, "sites": [["Ag", "3a", 0, 0, 0], ["In", "3b", 0, 0, 0.5], ["O", "6c", 0, 0, 0.11]]}}, "measured": ["Measured at an unlisted temperature: a = 3.277 Å and c = 18.878 Å (Köhler and Jansen, Journal of Solid State Chemistry, 1987; COD 1509397). The relaxed volume is 0.4% smaller. In the measured cell, the relaxed fractional coordinates put every atom within 0.01 Å of its measured place."], "notes_on_the_results": {"notes": ["Relaxed AgInO₂: space group R-3m, 4 atoms in the primitive cell, 14.57 Å³ per atom, 7.26 g/cm³", "Neighbours: Ag has 2 O at 2.08 Å (180° apart). In has 6 O at 2.17 Å [InO₆ octahedron, angles 82 to 98°]. O has 1 Ag at 2.08 Å and 3 In at 2.17 Å. The shortest Ag–Ag distance is 3.27 Å, In–In 3.27 Å and Ag–In 3.67 Å.", "Formation energy: −1.274 eV per atom, from fcc Ag (space group Fm-3m), fcc In (space group Fm-3m) and O₂ molecules.", "Magnetism: no moments. No lower state came from starting with parallel or opposed spins.", "Band gap (r²SCAN+rVV10): 0.72 eV, indirect, from a point near k = (0.12, 0.44, 1) to Γ. The least direct gap is 1.51 eV, at Γ. Here k is in the reciprocal axes of the conventional cell."]}, "run_times": {"this_calculation": ["r²SCAN+rVV10 single point, 5 runs: from 3 s (4 atoms, 256 k-points, light settings) to 5 s (8 atoms, 128 k-points, spin-polarised, light settings) on 4 vCPUs (AMD EPYC), summing to 20 s.", "r²SCAN+rVV10 relaxation (4 atoms, 432 k-points, 6 steps): 6 s on 4 vCPUs (AMD EPYC).", "r²SCAN+rVV10 single point with band energies, 2 runs (4 atoms, 400 k-points): 4 s (bands at 33 k-points) and 5 s (bands at 214 k-points) on 4 vCPUs (AMD EPYC).", "Together these used 2.3 vCPU-minutes."]}}